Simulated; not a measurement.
{"formula": "C11H20Cl2GeN2", "space_group": "Cc", "property": "orbital make-up of the electronic states", "method": {"name": "r²SCAN+rVV10, with Löwdin's projections of the states", "program": "our DFT code", "known_error": "In our tests on 61 crystals, our DFT code and VASP agreed within 0.05 eV on a centre and 1 point on a share nine times in ten, but another choice of orbitals often changes a share by 10 to 60% of itself, and typically moves a centre by 0.1 eV, or by 0.3 for an early metal's d and 0.7 for a metal's p."}, "notes": ["Our DFT code projects the states on free atoms' orbitals, made orthogonal by Löwdin's method, and our own script averages over energy, so counts and shares are approximate.", "A shell's centre is the mean energy of the middle 80% of its filled states, over all its element's atoms, and its marks are the means around their 10% and 90% points. Its count includes its share of the bonds, so a formally empty shell has one too.", "Energies are from the valence-band top, and states are counted down to −12 eV, or −17 for Ge 4s. A shell may have gaps between its marks, so its centre is a mean and needn't be a level. Weight in a distant band can pull a mark far out, and the centre too.", "The shares of the highest filled and the lowest empty state are means over any states that are degenerate with them. Those within 0.3 eV can differ, since a flatter band nearby can outweigh that state.", "The rest of the states lies in shells that aren't named, such as most elements' outer s, or in no orbital, as between the atoms.", "The remaining notes are on the crystal's structure and ground state.", "In a crystal of molecules, the gap in r²SCAN+rVV10 was typically 35 to 45% narrower than by G₀W₀ in our tests."], "caution": "Some of these results are doubtful; see the notes after them.", "values": {"filled_shells": {"N 2p": {"electrons_per_atom": 3.2, "centre_eV": -6.01, "lower_mark_eV": -10.7, "upper_mark_eV": -1.7}, "H 1s": {"electrons_per_atom": 0.7, "centre_eV": -4.78, "lower_mark_eV": -8.5, "upper_mark_eV": -2.9}, "Ge 4s": {"electrons_per_atom": 1.7, "centre_eV": -5.24, "lower_mark_eV": -11.2, "upper_mark_eV": 0.0}, "Ge 4p": {"electrons_per_atom": 1.6, "centre_eV": -2.17, "lower_mark_eV": -4.5, "upper_mark_eV": 0.0}, "C 2p": {"electrons_per_atom": 2.9, "centre_eV": -4.83, "lower_mark_eV": -8.0, "upper_mark_eV": -2.1}, "Cl 3p": {"electrons_per_atom": 5.5, "centre_eV": -2.11, "lower_mark_eV": -4.1, "upper_mark_eV": -1.1}}, "shares_within_0.3_eV_of_the_valence_band_top_percent": {"Cl 3p": 30, "Ge 4p": 25, "Ge 4s": 24, "C 2p": 13, "H 1s": 1, "N 2p": 1, "the rest": 5}, "shares_within_0.3_eV_of_the_conduction_band_bottom_percent": {"C 2p": 31, "Ge 4p": 28, "N 2p": 22, "Cl 3p": 9, "H 1s": 3, "the rest": 8}, "shares_of_the_highest_filled_state_percent": {"Cl 3p": 31, "Ge 4p": 25, "Ge 4s": 24, "C 2p": 13, "N 2p": 1, "H 1s": 1, "the rest": 5}, "shares_of_the_lowest_empty_state_percent": {"Ge 4p": 30, "C 2p": 29, "N 2p": 19, "Cl 3p": 9, "H 1s": 3, "the rest": 8}}, "structure": {"cell": {"a": 13.919, "b": 9.238, "c": 11.288, "beta": 106.16}, "sites": [["N", "4a", 0.0001, 0.0071, 0.0018], ["N", "4a", 0.1411, 0.0328, 0.1411], ["H", "4a", 0.1303, 0.3963, 0.0916], ["H", "4a", 0.1621, 0.1149, 0.8579], ["H", "4a", 0.169, 0.0743, 0.3877], ["H", "4a", 0.1686, 0.3252, 0.2424], ["H", "4a", 0.2427, 0.2978, 0.1393], ["H", "4a", 0.2567, 0.4188, 0.863], ["H", "4a", 0.2776, 0.0361, 0.9362], ["H", "4a", 0.2747, 0.1087, 0.2482], ["H", "4a", 0.2687, 0.2183, 0.7222], ["H", "4a", 0.3065, 0.0994, 0.6195], ["H", "4a", 0.2986, 0.403, 0.3991], ["H", "4a", 0.3127, 0.4673, 0.018], ["H", "4a", 0.3733, 0.1042, 0.7772], ["H", "4a", 0.365, 0.4048, 0.7136], ["H", "4a", 0.389, 0.2138, 0.4866], ["H", "4a", 0.4258, 0.4278, 0.2523], ["H", "4a", 0.4256, 0.3226, 0.9302], ["H", "4a", 0.4214, 0.2492, 0.3487], ["H", "4a", 0.4964, 0.4095, 0.7715], ["H", "4a", 0.4923, 0.1266, 0.4566], ["Ge", "4a", 0.0868, 0.2875, 0.6277], ["C", "4a", 0.0195, 0.1547, 0.0123], ["C", "4a", 0.0739, 0.0677, 0.5818], ["C", "4a", 0.1092, 0.1704, 0.0998], ["C", "4a", 0.166, 0.304, 0.1464], ["C", "4a", 0.2085, 0.0182, 0.8632], ["C", "4a", 0.2335, -0.0074, 0.742], ["C", "4a", 0.2988, 0.1113, 0.7124], ["C", "4a", 0.3157, 0.4841, 0.9235], ["C", "4a", 0.4164, 0.4373, 0.9088], ["C", "4a", 0.4272, 0.4588, 0.7793], ["C", "4a", 0.4516, 0.2287, 0.447], ["Cl", "4a", 0.0819, 0.3577, 0.4295], ["Cl", "4a", 0.4194, 0.1734, 0.1128]], "relaxed_in": "r²SCAN+rVV10", "starting_structure": "a measured one from the Crystallography Open Database"}, "ground_state": {"method": "r²SCAN+rVV10", "program": "our DFT code", "energy_above_hull_meV_per_atom": 133, "magnetic_order": "none"}, "notes_on_the_results": {"notes": ["What a shell has below the lowest energy that is counted, as in the 2s bands of N, O and F, is left out, so its count can be short. That limit may run through a band here, so the marks and centres of N 2p may depend on it."]}, "run_times": {"this_property": ["Our DFT code, r²SCAN+rVV10 single point with density of states (72 atoms, 48 k-points, 320-point k-mesh for the density of states): 3.6 min on 16 vCPUs (AMD EPYC)."]}}